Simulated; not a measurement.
{"formula": "HfTiFe4", "space_group": "P-3m1", "property": "Bader charges", "method": {"name": "r²SCAN, with Bader's analysis of the density", "program": "our DFT code", "known_error": "In our tests on over 100 crystals, our DFT code's and VASP's mean charges of an element differed by 0.01 e in the median, and by about 0.3 e at most, in perchlorates, where our DFT code's match a calculation with all the electrons."}, "notes": ["A Bader charge is not an oxidation state: in a salt it's usually smaller, and in an alloy it also counts how the atoms share the space.", "Our own script averages the atoms' charges, and gives any maximum of the density on a bond between two like atoms of a non-metal or metalloid to those atoms.", "Electrons between the atoms, as in an electride, count as an atom's unless the density has a maximum there.", "The values leave out spin–orbit coupling.", "The remaining notes are on the crystal's structure and ground state.", "r²SCAN puts the magnetic metals Cr, Fe and Co too low in energy beside many of their compounds, so one that has been made can seem unstable, most of all where that element is among its competing phases.", "r²SCAN can give a metal moments that are too large, or that the real one lacks, and can choose the wrong order."], "structure": {"cell": {"a": 4.92, "c": 7.974}, "sites": [["Hf", "2d", "1/3", "2/3", 0.0668], ["Ti", "2d", "1/3", "2/3", 0.445], ["Fe", "1a", 0, 0, 0], ["Fe", "1b", 0, 0, 0.5], ["Fe", "6i", 0.1683, 0.8317, 0.746]], "relaxed_in": "r²SCAN", "starting_structure": "a calculated one from the Materials Project"}, "values": {"mean_charges_e": {"Hf": 1.32, "Ti": 1.26, "Fe": -0.65}, "mean_basin_volumes_Å3": {"Hf": 14.2, "Ti": 11.2, "Fe": 14.5}}, "ground_state": {"method": "r²SCAN", "program": "our DFT code", "energy_above_hull_meV_per_atom": 15, "magnetic_order": "ferrimagnetic"}, "notes_on_the_results": {"notes": ["The remaining notes are on the crystal's structure and ground state.", "The crystal lies 15 meV per atom above another structure of this formula, one built by analogy with a form of HfZrFe₄, in space group F-43m."]}, "run_times": {"this_property": ["Our DFT code, r²SCAN single point with Bader charges (12 atoms, 700 k-points, spin-polarised): 59 s on 16 vCPUs (Intel Xeon)."]}}